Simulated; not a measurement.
{"formula": "RuSe2Br6", "space_group": "C2/m", "property": "effective masses", "method": {"name": "r²SCAN+rVV10 without spin–orbit coupling or phonons, as the bare bands' conductivity masses, averaged over each edge's carriers at 300 K", "program": "The DFT code and BoltzTraP2 26.3.1", "known_error": "We have no test on the edges of a gap that may lie between d levels, whose masses depend strongly on the functional."}, "notes": ["A carrier's mass is the harmonic mean over directions.", "The distance to the next band is the least at one k-point, among the states within 0.1 eV of the edge.", "Coordinates of k are in the reciprocal axes of the conventional cell.", "The remaining notes are on the crystal's structure and ground state.", "The gap of a halide in r²SCAN+rVV10 is typically 25 to 35% too narrow, by our tests."], "caution": "Some of these results are doubtful; see the notes after them.", "values": {"electron_mass_mₑ": 1.2, "electron_masses_by_direction_mₑ": {"at 15° from [101]": 0.6, "along b": 1.6, "at 31° from c": 7.0}, "electron_density_of_states_mass_mₑ": 2.1, "effective_density_of_conduction_states_at_300_K_per_cm3": 7.7e+19, "conduction_bottom_at": "zone-boundary point k = (0, 0, 0.5)", "distance_to_the_next_conduction_band_eV": 0.39, "hole_mass_mₑ": 1.8, "hole_masses_by_direction_mₑ": {"along c": 1.5, "along b": 1.6, "normal to the bc plane": 2.3}, "hole_density_of_states_mass_mₑ": 1.9, "effective_density_of_valence_states_at_300_K_per_cm3": 6.4e+19, "valence_top_at": "zone-boundary point k = (0, 1, 0.5)", "distance_to_the_next_valence_band_eV": 0.22}, "structure": {"cell": {"a": 10.282, "b": 12.911, "c": 3.863, "beta": 95.01}, "sites": [["Ru", "2a", 0, 0, 0], ["Se", "4i", 0.2306, 0, 0.9485], ["Br", "4h", 0, 0.1307, 0.5], ["Br", "8j", 0.1644, 0.3588, 0.755]], "relaxed_in": "r²SCAN+rVV10", "starting_structure": "a calculated one from the Alexandria database"}, "ground_state": {"method": "r²SCAN+rVV10", "program": "dft", "energy_above_hull_meV_per_atom": 47, "magnetic_order": "none"}, "notes_on_the_results": {"notes": ["The gap of these bands, 1.12 eV, is well under HSE06's with spin–orbit coupling, 1.92, but HSE06 can overstate the gaps of such compounds, so either may be the nearer.", "The remaining notes are on the crystal's structure and ground state.", "The crystal's relaxation began in space group P-1 with 9 atoms in the primitive cell, and ended within 0.03 Å of the higher symmetry of space group C2/m."]}, "run_times": {"this_property": ["r²SCAN+rVV10 single point with band energies, 5 runs (9 atoms, 48 k-points): from 10 s (bands at 295 k-points) to 21 s (bands at 320 k-points) on 16 vCPUs (Intel Xeon), summing to 75 s.", "BoltzTraP2, band interpolation and Boltzmann transport (9 atoms, 6 bands, 631 irreducible k-points): 9 s on 4 vCPUs (Intel Xeon).", "Together these used 21 vCPU-minutes."]}}